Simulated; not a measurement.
{"formula": "BaGe2P2", "space_group": "P4_2mc", "property": "surface energy and band edges", "of": {"face": "(1 0 1)", "terminations": ["half a plane of Ge, with Ge at 0.47 Å and BaP2 at 0.78 Å beneath it as cut", "half a plane of Ge, with Ba2Ge at 1.92 Å beneath it as cut"]}, "method": {"name": "r²SCAN on a slab", "program": "dft"}, "notes": ["The cut leaves half of one plane on each side, and a face that ends in a whole plane can have very different values.", "The cut breaks 9.1 Ba–P (3.34 to 3.43 Å), 3.4 Ge–Ge (2.47 to 2.57 Å) and 2.3 Ge–P (2.32 Å) bonds per nm², for the two new faces together.", "The slab's two sides differ, so its energy and stress are their means, and any pair of numbers is in the order of the terminations.", "The slab is bare and stoichiometric. A learned potential (PET-OMat) chose its cut and starting positions, from which r²SCAN relaxed it, with its middle held."], "caution": "Some of these results are doubtful; see the notes after them.", "values": {"mean_surface_energy_J_per_m2": null, "ionisation_energy_eV": null, "electron_affinity_eV": null}, "structure": {"cell": {"a": 7.66, "c": 8.54}, "sites": [["Ba", "2a", 0, 0, 0], ["Ba", "2c", 0, 0.5, 0.0287], ["Ge", "4e", 0.1666, 0.5, 0.6174], ["Ge", "4e", 0.3321, 0.5, 0.369], ["P", "8f", 0.2349, 0.2503, 0.7588]], "relaxed_in": "r²SCAN", "starting_structure": "a measured one from the Crystallography Open Database", "slab": {"atoms": 120, "thickness_A": 17.1, "surface_cell": {"a": 11.47, "b": 15.32, "gamma": 90.0}}}, "ground_state": {"method": "r²SCAN", "program": "dft", "energy_above_hull_meV_per_atom": 0, "magnetic_order": "none"}, "notes_on_the_results": {"notes": ["More than 3.5 Å below the face, neighbouring atoms move 0.6 Å against each other as the slab relaxes, so it may no longer be a piece of this crystal. So its figures are unreliable, and none is given as a value.", "The remaining notes are on the crystal's structure and ground state.", "At its size, the gap in r²SCAN is typically 20 to 40% too narrow, by our tests, and can be under half the real one."], "on_the_method": {"known_error": "None applies, since it gives no value."}}, "run_times": {"this_property": ["The learned potential PET-OMat, first guess at the structure, which DFT may not use (20 atoms): 7 s on 4 vCPUs (Intel Xeon).", "The learned potential PET-OMat, screening and relaxations of candidate slabs, 3 runs (at most 128 atoms): from 75 s (1 face) to 6.1 min (13 faces) on 16 vCPUs (AMD EPYC), summing to 9.4 min.", "r²SCAN single point, 26 runs: from 19 s (40 atoms, 9 k-points, cell with vacuum) to 6.5 min (120 atoms, 32 k-points, cell with vacuum) on 16 vCPUs (AMD EPYC), summing to 53 min.", "r²SCAN single point, 5 runs: from 23 s (20 atoms, 4×4×4 k-mesh) to 3.2 min (40 atoms, 12 k-points, cell with vacuum) on 4 vCPUs, summing to 7.4 min.", "r²SCAN relaxation in a fixed cell, 2 runs (40 atoms, cell with vacuum): 96 s (9 k-points, 7 steps) and 2.1 min (6 k-points, 6 steps) on 4 vCPUs (Intel Xeon 6975P-C).", "r²SCAN relaxation in a fixed cell, 9 runs (cell with vacuum): from 60 s (60 atoms, 9 k-points, 7 steps) to 6.2 min (120 atoms, 15 k-points, 7 steps) on 16 vCPUs (AMD EPYC), summing to 27 min.", "r²SCAN single point with band energies, 4 runs (cell with vacuum): from 2.4 min (60 atoms, 12 k-points, bands at 14 k-points) to 6.7 min (120 atoms, 6 k-points, bands at 14 k-points) on 16 vCPUs, summing to 19 min.", "r²SCAN single point with band energies, 2 runs (20 atoms, bands at 1 k-point): 20 s (32 k-points) and 26 s (54 k-points) on 4 vCPUs (AMD EPYC).", "HSE06 single point with band energies (20 atoms, 32 k-points, bands at 2 k-points): 29 s on 32 vCPUs (AMD EPYC).", "HSE06 single point, 2 runs (40 atoms, cell with vacuum): 21 min (9 k-points) and 33 min (6 k-points) on 16 vCPUs (AMD EPYC).", "HSE06 single point, 2 runs (80 atoms, cell with vacuum): 72 min (3 k-points) and 1.9 h (6 k-points) on 32 vCPUs (Intel Xeon).", "Together these used 145 vCPU-hours.", "These runs were for 5 cuts of its faces together."]}}